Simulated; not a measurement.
{"formula": "(C8H12N2)(C2H2O4)", "space_group": "P-1", "property": "relaxed structure and formation energy", "method": {"name": "r²SCAN+rVV10", "program": "dft", "known_error": "On molecular and organic crystals with hydrogen in our tests, none with a Hubbard U, it put 14 formation energies 0.1 eV per atom below their measured enthalpies, and made volumes 5% too small, on average. Its competing phases and elements may have used any of our builds. Put on one zero, their energies agreed within 0.13 meV per atom in nine of ten, but about one magnetic run in fifty ended in another state."}, "notes": ["The hull is built from a list of measured and predicted phases of these elements, in the same method. Most of those were relaxed by a learned potential and then loosely by DFT, which in a few left the potential's cell as it was.", "The formation energy leaves out zero-point energy, which matters with so much hydrogen.", "The cohesive energy is relative to free atoms, and not to free molecules.", "An organic compound can lie far above the hull and still keep, since its bonds change only over high barriers.", "A label such as C1 counts that element's sites, in the structure's order.", "The formation energy is relative to graphite, H₂ molecules, O₂ molecules and N₂ molecules.", "In a crystal of molecules, the gap in r²SCAN+rVV10 was typically 35 to 45% narrower than by G₀W₀ in our tests."], "structure": {"cell": {"a": 3.67, "b": 8.268, "c": 8.523, "alpha": 81.48, "beta": 78.39, "gamma": 85.69}, "sites": [["C", "2i", 0.025, 0.4468, 0.0801], ["C", "2i", 0.1451, 0.955, 0.353], ["C", "2i", 0.1864, 0.8526, 0.4954], ["C", "2i", 0.3004, 0.9054, 0.191], ["C", "2i", 0.3843, 0.6892, 0.4917], ["H", "2i", 0.0547, 0.772, 0.8045], ["H", "2i", 0.1957, 0.5993, 0.4757], ["H", "2i", 0.2125, 0.7849, 0.1797], ["H", "2i", 0.2164, -0.0046, 0.0968], ["H", "2i", 0.3824, 0.3106, 0.6104], ["H", "2i", 0.3956, 0.1041, 0.8304], ["H", "2i", 0.4828, 0.6479, 0.604], ["O", "2i", 0.0781, 0.7029, 0.9133], ["O", "2i", 0.1461, 0.5, 0.1838], ["N", "2i", 0.0394, 0.8997, 0.6392]], "relaxed_in": "r²SCAN+rVV10", "before_relaxation": {"source": "a measured one from the Crystallography Open Database", "space_group": "P-1", "cell": {"a": 3.808, "b": 8.346, "c": 8.597, "alpha": 81.92, "beta": 80.38, "gamma": 85.89}, "sites": [["C", "2i", 0.0223, 0.4494, 0.0805], ["C", "2i", 0.1436, 0.9598, 0.3544], ["C", "2i", 0.1806, 0.8544, 0.4937], ["C", "2i", 0.2983, 0.9167, 0.1929], ["C", "2i", 0.3733, 0.6921, 0.4888], ["H", "2i", 0.0577, 0.7637, 0.8062], ["H", "2i", 0.1974, 0.6066, 0.4678], ["H", "2i", 0.2005, 0.8023, 0.1777], ["H", "2i", 0.2205, 0.0107, 0.1023], ["H", "2i", 0.4003, 0.2995, 0.6058], ["H", "2i", 0.4093, 0.0937, 0.8188], ["H", "2i", 0.4645, 0.6529, 0.6014], ["O", "2i", 0.0799, 0.6987, 0.9113], ["O", "2i", 0.1387, 0.5045, 0.1831], ["N", "2i", 0.0356, 0.8966, 0.6363]]}}, "values": {"formation_energy_eV_per_atom": -0.375, "energy_above_hull_meV_per_atom": 154, "cohesive_energy_eV_per_atom": 4.73, "band_gap_eV": 3.23, "gap_is_direct": false, "least_direct_gap_eV": 3.29, "density_g_per_cm3": 1.5, "volume_Å3_per_atom": 8.34, "magnetic_order": "none", "dimensions_of_bonding": 0, "is_polar": false, "nearest_neighbours_Å": {"H–O": 1.03, "C–H": 1.09, "C–O": 1.21, "C–N": 1.34}, "neighbours": {"C1": "2 O at 1.21 and 1.31 Å (126° apart) and 1 C at 1.55 Å", "C2 and C3": "1 N at 1.34 Å and 2 C at 1.40 to 1.49 Å", "C4 and C5": "3 H at 1.09 Å and 1 C at 1.49 Å", "H1": "1 O at 1.03 Å, facing 1 N at 1.64 Å (O–H···N 173°)", "H2, H3, H4, H5, H6 and H7": "1 C at 1.09 Å", "O1": "1 H at 1.03 Å and 1 C at 1.31 Å", "O2": "1 C at 1.21 Å", "N": "2 C at 1.34 Å (120° apart)"}, "lowest_mixture_of_other_formulas": [{"formula": "NH3·H2O", "space_group": "Pbca", "share_of_atoms": 0.467, "formation_energy_eV_per_atom": -0.675}, {"formula": "C", "share_of_atoms": 0.333}, {"formula": "H2O", "space_group": "R-3", "share_of_atoms": 0.2, "formation_energy_eV_per_atom": -1.067, "structure_is_from": "the Materials Project"}], "energy_above_that_mixture_meV_per_atom": 154}, "measured": ["Measured at 100 K: a = 3.808 Å, b = 8.346 Å, c = 8.597 Å, α = 81.92°, β = 80.38° and γ = 85.89° (Sarkar et al., The journal of physical chemistry letters, 2019; COD 8000345). The relaxed volume is 6.0% smaller. In the measured cell, the relaxed fractional coordinates put every atom but H within 0.10 Å of its measured place, and every H within 0.15 Å. A measured place of H is often rough, above all where it was found with X-rays, which hardly see H and put it too near the atom that it is bonded to.", "Measured: volume 8.88 Å³/atom (100 K, diffraction).", "Measured: volume 8.90 Å³/atom (100 K, diffraction)."], "notes_on_the_results": {"notes": ["DFT reaches this structure both by itself and after a learned potential has taken the relaxation's first steps. No distortion of lower symmetry was looked for, except any that an order of spins or orbitals brings, so the crystal may be unstable against one.", "Its volume ends 6% smaller than in the measured structure from which it began. The calculation leaves out thermal and zero-point expansion.", "The strongest bonds, judged by their lengths, form separate C₈H₁₂N₂ and C₂H₂O₄ groups, and the shortest contact between those is H–N at 1.64 Å. Between atoms other than H it is O–N at 2.66 Å.", "Another structure of this formula, in space group P2_1/c, made of separate C₅H₇O₂N molecules, lies 20 meV per atom below the crystal. That structure has a formation energy of −0.395 eV per atom and 8.3 Å³ per atom, and is listed with 60 atoms in its primitive cell. On its own mesh of k-points, that structure's gap is 4.4 eV in r²SCAN+rVV10.", "No moments survive from a start with parallel spins.", "The band gap is indirect, from Γ to the zone-boundary point k = (0.5, 0.5, 0.5). The least direct gap lies at the zone-boundary point k = (0.5, 0.5, 0.5). Here k is in the reciprocal axes of the conventional cell."]}, "run_times": {"relaxation_and_ground_state": ["The learned potential PET-MAD, first guess at the structure, which DFT may not use (30 atoms): 15 s on 4 vCPUs (Intel Xeon).", "r²SCAN+rVV10 single point, 2 runs (30 atoms, 40 k-points, spin-polarised): 8 s each on 16 vCPUs (AMD EPYC).", "r²SCAN+rVV10 relaxation, 5 runs (30 atoms): from 6 s (40 k-points, 2 steps) to 21 s (40 k-points, 14 steps) on 16 vCPUs (AMD EPYC), summing to 62 s.", "r²SCAN+rVV10 single point with band energies, 2 runs (30 atoms, 40 k-points): 9 s (bands at 51 k-points) and 10 s (bands at 153 k-points) on 16 vCPUs (AMD EPYC).", "Together these used 27 vCPU-minutes."]}}